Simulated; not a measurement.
{"formula": "TaAg2Au8", "space_group": "Immm", "property": "orbital make-up of the electronic states", "method": {"name": "r²SCAN, with Löwdin's projections of the states", "program": "our DFT code", "known_error": "In our tests on 61 crystals, our DFT code and VASP agreed within 0.05 eV on a centre and 1 point on a share nine times in ten, but another choice of orbitals often changes a share by 10 to 60% of itself, and typically moves a centre by 0.1 eV, or by 0.3 for an early metal's d and 0.7 for a metal's p."}, "notes": ["Our DFT code projects the states on free atoms' orbitals, made orthogonal by Löwdin's method, and our own script averages over energy, so counts and shares are approximate.", "A shell's centre is the mean energy of the middle 80% of its filled states, over all its element's atoms, and its marks are the means around their 10% and 90% points. Its count includes its share of the bonds, so a formally empty shell has one too.", "Energies are from the Fermi level, and states are counted down to −12 eV, or −17 for Ta 5d. A shell may have gaps between its marks, so its centre is a mean and needn't be a level. Weight in a distant band can pull a mark far out, and the centre too.", "Densities of states are of both spins, and are converged to about 5%, except beside narrow peaks and in dips. Those at the Fermi level are averaged over about 0.1 eV, so beside a steep edge they take in its tail.", "These states are calculated without spin–orbit coupling, which would split Au 5d and Ta 5d."], "caution": "Some of these results are doubtful; see the notes after them.", "values": {"filled_shells": {"Ta 5d": {"electrons_per_atom": 4.1, "centre_eV": -3.3, "lower_mark_eV": -7.0, "upper_mark_eV": -0.3}, "Ag 4d": {"electrons_per_atom": 9.9, "centre_eV": -4.34, "lower_mark_eV": -5.9, "upper_mark_eV": -3.1}, "Au 5d": {"electrons_per_atom": 9.7, "centre_eV": -4.86, "lower_mark_eV": -6.8, "upper_mark_eV": -2.9}}, "states_at_the_fermi_level_per_eV_per_atom": 0.39, "mean_states_per_eV_per_atom_in_ranges_from_the_fermi_level": {"−1.5 to 0 eV": 0.32, "−0.3 to 0 eV": 0.38, "0 to 0.3 eV": 0.48, "0 to 1.5 eV": 0.51}, "shares_at_the_fermi_level_percent": {"Ta 5d": 35, "Au 5d": 19, "Ag 4d": 2, "the rest": 44}, "states_at_the_fermi_level_per_eV_per_atom_of_its_element": {"Ta 5d": 1.53, "Ag 4d": 0.043, "Au 5d": 0.1}}, "structure": {"cell": {"a": 4.039, "b": 8.654, "c": 11.559}, "sites": [["Ta", "2a", 0, 0, 0], ["Ag", "4i", 0, 0, 0.36], ["Au", "4h", 0, 0.267, 0.5], ["Au", "4j", 0.5, 0, 0.1755], ["Au", "8l", 0, 0.2465, 0.1642]], "relaxed_in": "r²SCAN", "starting_structure": "a calculated one from the Alexandria database"}, "ground_state": {"method": "r²SCAN", "program": "our DFT code", "energy_above_hull_meV_per_atom": 98, "magnetic_order": "none"}, "notes_on_the_results": {"notes": ["Within 1.5 eV of the Fermi level the density of states, per eV and atom and averaged over about 0.1 eV, is highest (0.63) at +0.85 eV. Within 1.5 eV of the Fermi level it is lowest (0.23) at −1.20 eV.", "The rest of the states lies in shells that aren't named, such as most elements' outer s, or in no orbital, as between the atoms. At the Fermi level it is so large that the named shells are a poor description. Most metals' empty p shells aren't projected on, so their neighbours' counts and shares take in part of that weight."]}, "run_times": {"this_property": ["Our DFT code, r²SCAN single point with density of states (11 atoms, 10×10×10 k-mesh, 18×18×18 k-mesh for the density of states): 2.0 min on 16 vCPUs (Intel Xeon)."]}}